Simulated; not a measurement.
{"formula": "Sc4SiSe2S", "space_group": "P2/m", "property": "electric field gradients and quadrupole couplings", "method": {"name": "r²SCAN", "program": "dft", "known_error": "In our tests on 74 crystals, 83 quadrupole couplings of various elements lay typically 10% from the measured ones, and within 25% four times in five, though small ones can be far off."}, "notes": ["The gradients are for atoms at rest. Vzz is the tensor's principal value of largest size. A coupling is the size of eQVzz/h, for the isotope's tabulated quadrupole moment Q (Stone, IAEA, INDC(NDS)-0833, 2021). A site's number counts its element's sites in the structure's order."], "caution": "Some of these results are doubtful; see the notes after them.", "structure": {"cell": {"a": 6.604, "b": 3.803, "c": 6.686, "beta": 109.2}, "sites": [["Sc", "2m", 0.2534, 0, 0.7715], ["Sc", "2n", 0.2416, 0.5, 0.2325], ["Si", "1a", 0, 0, 0], ["Se", "1f", 0, 0.5, 0.5], ["Se", "1g", 0.5, 0, 0.5], ["S", "1e", 0.5, 0.5, 0]], "relaxed_in": "r²SCAN", "starting_structure": "a calculated one from the Alexandria database"}, "values": {"sites": {"Sc1": {"Vzz_1e21_V_per_m2": -2.03, "asymmetry": 0.04, "Vzz_axis": "along its bonds to Se and Si", "isotope": "45Sc", "quadrupole_coupling_size_MHz": 10.8, "highest_NQR_line_MHz": 2.32}, "Sc2": {"Vzz_1e21_V_per_m2": 2.15, "asymmetry": 0.17, "Vzz_axis": "along its bonds to S and Se", "isotope": "45Sc", "quadrupole_coupling_size_MHz": 11.5, "highest_NQR_line_MHz": 2.45}, "Si": {"Vzz_1e21_V_per_m2": -0.35, "asymmetry": 0.84}, "Se1": {"Vzz_1e21_V_per_m2": 1.8, "asymmetry": 0.41}, "Se2": {"Vzz_1e21_V_per_m2": 2.19, "asymmetry": 0.36}, "S": {"Vzz_1e21_V_per_m2": -0.61, "asymmetry": 0.34, "isotope": "33S", "quadrupole_coupling_size_MHz": 1.02, "highest_NQR_line_MHz": 0.522}}}, "ground_state": {"method": "r²SCAN", "program": "dft", "energy_above_hull_meV_per_atom": 13, "magnetic_order": "none"}, "notes_on_the_results": {"notes": ["At Si, Se1, Se2 and S, a coarser mesh of k-points may change the gradient by up to a quarter, or by 0.04 × 10²¹ V/m² where it is small.", "Where the asymmetry is near 1, Vzz's sign and axis say little."]}, "run_times": {"this_property": ["r²SCAN single point with electric field gradients, 2 runs (8 atoms): 15 s (1,170 k-points) and 28 s (2,376 k-points) on 16 vCPUs (AMD EPYC)."]}}